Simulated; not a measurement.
{"formula": "Bi2MgPtO6", "space_group": "P2_1/c", "property": "electric field gradients and quadrupole couplings", "method": {"name": "r²SCAN", "program": "dft", "known_error": "In our tests on 74 crystals, 83 quadrupole couplings of various elements lay typically 10% from the measured ones, and within 25% four times in five, though small ones can be far off."}, "notes": ["The gradients are for atoms at rest. Vzz is the tensor's principal value of largest size. A coupling is the size of eQVzz/h, for the isotope's tabulated quadrupole moment Q (Stone, IAEA, INDC(NDS)-0833, 2021, and for Bi arXiv:2503.19488). A site's number counts its element's sites in the structure's order. The gradients are calculated with harder PAW data than usual, which can change the gradients at elements other than Bi by about a tenth.", "Spin–orbit coupling is left out, which can move the gradients at and beside Bi and Pt. In our tests it moved some heavy elements' by next to nothing, and Bi's in Bi₂Se₃ by over half.", "The remaining notes are on the crystal's structure and ground state.", "In our tests on compounds of Rh, Ir, Pd, Pt or Au with oxygen or a halogen, the gap in r²SCAN was typically 30 to 50% narrower than HSE06's, which may itself be too wide.", "With spin–orbit coupling a gap in r²SCAN is usually too narrow, so it needn't be nearer the real one than the gap without."], "caution": "Some of these results are doubtful; see the notes after them.", "structure": {"cell": {"a": 5.541, "b": 5.76, "c": 9.509, "beta": 123.99}, "sites": [["Bi", "4e", 0.2332, 0.0658, 0.7281], ["Mg", "2a", 0, 0, 0], ["Pt", "2d", 0.5, 0, 0.5], ["O", "4e", 0.1632, 0.0387, 0.2563], ["O", "4e", 0.2076, 0.6806, 0.0215], ["O", "4e", 0.3447, 0.2259, 0.0615]], "relaxed_in": "r²SCAN", "starting_structure": "a calculated one from the Alexandria database"}, "values": {"sites": {"Bi": {"Vzz_1e21_V_per_m2": -18.6, "asymmetry": 0.81, "Vzz_axis": "at 41° to its shortest bond (to O)", "isotope": "209Bi", "quadrupole_coupling_size_MHz": 190, "highest_NQR_line_MHz": 29.9}, "Mg": {"Vzz_1e21_V_per_m2": -0.67, "asymmetry": 0.9, "isotope": "25Mg", "quadrupole_coupling_size_MHz": 3.24, "highest_NQR_line_MHz": 0.87}, "Pt": {"Vzz_1e21_V_per_m2": null}, "O1": {"Vzz_1e21_V_per_m2": 8.55, "asymmetry": 0.51, "isotope": "17O", "quadrupole_coupling_size_MHz": 5.29, "highest_NQR_line_MHz": 1.52}, "O2": {"Vzz_1e21_V_per_m2": 8.26, "asymmetry": 0.36, "isotope": "17O", "quadrupole_coupling_size_MHz": 5.11, "highest_NQR_line_MHz": 1.5}, "O3": {"Vzz_1e21_V_per_m2": 9.83, "asymmetry": 0.63, "isotope": "17O", "quadrupole_coupling_size_MHz": 6.09, "highest_NQR_line_MHz": 1.71}}}, "ground_state": {"method": "r²SCAN", "program": "dft", "energy_above_hull_meV_per_atom": 20, "magnetic_order": "none"}, "notes_on_the_results": {"notes": ["In 10²¹ V/m², Vzz comes out as +6.94 (asymmetry 0.25) at Pt. That isn't given as a value, since it's what is left of large parts that cancel, on which our codes have disagreed.", "By Löwdin's projections, Bi's p orbital along the axis of Vzz holds 0.60 electrons, and the two across it 0.53 each on average. These counts move charge from anions to cations, so they compare only between sites with like neighbours, and to about 0.03 electron. In our tests an imbalance of under 0.2 electron followed the gradient poorly.", "Where the asymmetry is near 1, Vzz's sign and axis say little."]}, "run_times": {"this_property": ["r²SCAN single point with electric field gradients (20 atoms, 160 k-points, 800 eV cutoff): 20 s on 16 vCPUs (AMD EPYC).", "r²SCAN single point (20 atoms, 160 k-points): 15 s on 16 vCPUs (AMD EPYC).", "Together these used 9.3 vCPU-minutes."]}}